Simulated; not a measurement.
{"formula": "Nb3Br8", "space_group": "R-3m", "property": "relaxed structure and ground state", "method": {"name": "vdW-DF2", "program": "VASP 6.6.1", "in_general": "The crystal is relaxed with density functional theory in VASP, a plane-wave PAW code, using vdW-DF2, a nonlocal van der Waals functional, with spin. DFT starts from a learned potential's guess (PET-MAD or PET-OMat) where that lies near the starting structure, and from the starting structure too where the guess goes far. A few collinear magnetic orders are tried wherever a moment survives, and the relaxation keeps the starting symmetry unless such an order lowers it. All this is at 0 K, for perfectly ordered crystals, without zero-point energy, spin–orbit coupling or a Hubbard U. VASP gives the energies, forces and stresses, and our own optimiser moves the atoms and the cell, with the stress corrected for the finite cutoff."}, "values": {"volume_Å3_per_atom": 28.66, "density_g_per_cm3": 4.84, "formation_energy_eV_per_atom": -0.966, "band_gap_eV": 0.35, "least_direct_gap_eV": 0.38, "magnetic_order": "antiferromagnetic", "net_spin_moment_μB_per_formula_unit": 0.0, "largest_atomic_spin_moment_μB": 0.16}, "structure": {"cell": {"a": 7.341, "c": 40.531}, "sites": [["Nb", "18h", 0.1334, 0.8666, 0.4155], ["Br", "6c", 0, 0, 0.2147], ["Br", "6c", 0, 0, 0.3647], ["Br", "18h", 0.1642, 0.8358, 0.9543], ["Br", "18h", 0.1662, 0.8338, 0.54]], "relaxed_in": "vdW-DF2", "starting_structure": "a measured one from the Crystallography Open Database", "before_relaxation": {"space_group": "R-3m", "cell": {"a": 7.08, "c": 38.975}, "sites": [["Nb", "18h", 0.1357, 0.8643, 0.4159], ["Br", "6c", 0, 0, 0.2152], ["Br", "6c", 0, 0, 0.3648], ["Br", "18h", 0.163, 0.837, 0.9545], ["Br", "18h", 0.1663, 0.8337, 0.5398]]}}, "measured": ["Measured at an unlisted temperature: a = 7.080 Å and c = 38.975 Å (Journal of the Less-Common Metals 11, 31, 1966; COD 1539108). The relaxed volume is 11.8% larger. In the measured cell, the relaxed fractional coordinates put every atom within 0.04 Å of its measured place."], "notes_on_the_results": {"notes": ["Relaxed Nb₃Br₈: space group R-3m, 22 atoms in the primitive cell, 28.66 Å³ per atom, 4.84 g/cm³", "Neighbours: Nb has 6 Br at 2.65 to 2.94 Å and 2 Nb at 2.94 Å [NbBr₆ octahedron, uneven bonds, angles 79 to 112°]. Br1 has 3 Nb at 2.94 Å. Br2 has 3 Nb at 2.67 Å. Br3 has 2 Nb at 2.79 Å (104° apart). Br4 has 2 Nb at 2.65 Å (67° apart).", "The strongest bonds, judged by their lengths, form layers, and the shortest contact between those is Br–Br at 3.79 Å.", "Formation energy: −0.966 eV per atom, from bcc Nb (space group Im-3m) and solid Br₂ (space group Cmce).", "Magnetism: antiferromagnetic, with no net moment. Spins are parallel out to 6.40 Å, and opposed in all of the Nb–Nb pairs at 6.71 Å and in all at 7.06 Å. The spins form alternating (001) layers, 6.7 to 6.8 Å apart. The moments within atomic spheres, whose radii are about 0.4 of each atom's shortest bond and so grow with it, are Nb ±0.16 μB.", "This is the lowest state found from ten collinear starts. On the structure relaxed from parallel spins, rougher runs with fewer k-points give the states these energies in meV per Nb, by the share of Nb–Nb pairs that are opposed: this order (none at 4.40 Å, all at 6.72 Å and all at 7.01 Å), −6.6; none at 4.40 Å, none at 6.72 Å and all at 7.01 Å, −6.5; 2/3 at 4.40 Å, 1/3 at 6.72 Å and all at 7.01 Å, −5.9; no moments, 0. With each relaxed and with the full k-points, this state lies 7.0 meV per Nb below the state without moments. The list leaves out further states, from +8.0 up. In the list, the state at 0 is a metal.", "Band gap (vdW-DF2): 0.35 eV, indirect, from the zone-boundary point k = (0, 0, 1.5) to the zone-boundary point k = (0, 0.5, 1). The least direct gap is 0.38 eV, at the zone-boundary point k = (0, 0, 1.5). Here k is in the reciprocal axes of the conventional cell."]}, "run_times": {"this_calculation": ["VASP, vdW-DF2 single point, 13 runs: from 1.8 min (22 atoms, 16 k-points, spin-polarised, light settings) to 43 min (44 atoms, 16 k-points, spin-polarised, light settings) on 32 vCPUs, summing to 2.4 h.", "The learned potential PET-OMat, finite-difference Hessian to precondition DFT's relaxation, 4 runs (22 atoms): 7 to 10 s each on 4 vCPUs (AMD EPYC), summing to 37 s.", "VASP, vdW-DF2 relaxation, 4 runs (22 atoms): from 11 min (100 k-points, 3 steps) to 33 min (25 k-points, spin-polarised, 7 steps) on 32 vCPUs (AMD EPYC), summing to 90 min.", "VASP, vdW-DF2 single point with band energies (22 atoms, 32 k-points, bands at 74 k-points, spin-polarised): 14 min on 32 vCPUs (AMD EPYC).", "Together these used 133 vCPU-hours."]}}